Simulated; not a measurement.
{"formula": "LaNiO3", "space_group": "R-3c", "property": "shifts of the vibrations at Γ with pressure", "method": {"name": "harmonic modes at Γ, from force constants by displacements in r²SCAN+U, in cells with 2% less and more volume, with the shape and atoms relaxed, in the same magnetic order", "program": "The DFT code, with our own scripts for the modes and their slopes", "known_error": "In our only test on a metal, Sb, the slope was nearly twice the measured one, while in 14 insulators without moments, half of 62 measured slopes, all under 10 cm⁻¹ per GPa, were met within 0.4."}, "notes": ["A Grüneisen parameter is −d ln ν/d ln V, and a slope is that times the frequency over the bulk modulus, both at zero pressure and 0 K.", "In our tests, two codes' Grüneisen parameters differed by up to 0.15 for lines above 170 cm⁻¹, and mostly by up to 0.4 for those from 90 to 150, and none under 90 was compared. For a line near 90 cm⁻¹ that pressure softens fast, they were −5.9 and −4.4.", "The k-points can move a metal's low modes far: in our tests a denser mesh raised one by half in one metal, and made a large imaginary one real in another.", "The remaining notes are on the crystal's structure and ground state.", "r²SCAN+U can choose the wrong magnetic order, or give one to a crystal that really has none."], "caution": "Some of these results are doubtful; see the notes after them.", "values": {"highest_mode_slope_cm-1_per_GPa": 7.3, "highest_mode_gruneisen_parameter": 2.21, "least_gruneisen_parameter_of_modes_from_50_cm-1": null, "modes": [{"frequency_cm-1": 64, "symmetry": "Eg", "allowed_in": "Raman", "gruneisen_parameter": 3.7, "slope_cm-1_per_GPa": 1.4, "kinetic_energy_and_motion": "O 86%"}, {"frequency_cm-1": 80, "symmetry": "A2g", "allowed_in": "neither Raman nor infrared", "gruneisen_parameter": null, "slope_cm-1_per_GPa": null, "kinetic_energy_and_motion": "O 96%; stretches Ni–O"}, {"frequency_cm-1": 129, "symmetry": "A2g", "allowed_in": "neither Raman nor infrared", "gruneisen_parameter": 2.6, "slope_cm-1_per_GPa": 1.9, "kinetic_energy_and_motion": "La 95%"}, {"frequency_cm-1": 141, "symmetry": "A2u", "allowed_in": "infrared", "gruneisen_parameter": 3.8, "slope_cm-1_per_GPa": 3.1, "kinetic_energy_and_motion": "La 43%, O 32%, Ni 25%"}, {"frequency_cm-1": 162, "symmetry": "Eg", "allowed_in": "Raman", "gruneisen_parameter": 0.5, "slope_cm-1_per_GPa": 0.5, "kinetic_energy_and_motion": "La 86%"}, {"frequency_cm-1": 164, "symmetry": "Eu", "allowed_in": "infrared", "gruneisen_parameter": 2.1, "slope_cm-1_per_GPa": 1.9, "kinetic_energy_and_motion": "La 40%, Ni 31%, O 29%"}, {"frequency_cm-1": 247, "symmetry": "A1g", "allowed_in": "Raman", "gruneisen_parameter": -0.88, "slope_cm-1_per_GPa": -1.2, "kinetic_energy_and_motion": "O 100%"}, {"frequency_cm-1": 248, "symmetry": "Eu", "allowed_in": "infrared", "gruneisen_parameter": 1.42, "slope_cm-1_per_GPa": 2.0, "kinetic_energy_and_motion": "O 89%"}, {"frequency_cm-1": 309, "symmetry": "A2u", "allowed_in": "infrared", "gruneisen_parameter": 0.86, "slope_cm-1_per_GPa": 1.5, "kinetic_energy_and_motion": "O 62%, Ni 38%"}, {"frequency_cm-1": 326, "symmetry": "Eu", "allowed_in": "infrared", "gruneisen_parameter": 1.62, "slope_cm-1_per_GPa": 3.0, "kinetic_energy_and_motion": "Ni 84%, O 15%"}, {"frequency_cm-1": 335, "symmetry": "A1u", "allowed_in": "neither Raman nor infrared", "gruneisen_parameter": 1.28, "slope_cm-1_per_GPa": 2.5, "kinetic_energy_and_motion": "Ni 79%, O 21%"}, {"frequency_cm-1": 345, "symmetry": "A2g", "allowed_in": "neither Raman nor infrared", "gruneisen_parameter": 1.03, "slope_cm-1_per_GPa": 2.0, "kinetic_energy_and_motion": "O 99%"}, {"frequency_cm-1": 375, "symmetry": "Eg", "allowed_in": "Raman", "gruneisen_parameter": 3.13, "slope_cm-1_per_GPa": 6.8, "kinetic_energy_and_motion": "O 100%; stretches Ni–O"}, {"frequency_cm-1": 378, "symmetry": "A1u", "allowed_in": "neither Raman nor infrared", "gruneisen_parameter": 0.55, "slope_cm-1_per_GPa": 1.2, "kinetic_energy_and_motion": "O 79%, Ni 21%"}, {"frequency_cm-1": 386, "symmetry": "Eu", "allowed_in": "infrared", "gruneisen_parameter": 0.91, "slope_cm-1_per_GPa": 2.0, "kinetic_energy_and_motion": "O 57%, Ni 42%"}, {"frequency_cm-1": 406, "symmetry": "Eg", "allowed_in": "Raman", "gruneisen_parameter": 0.7, "slope_cm-1_per_GPa": 1.6, "kinetic_energy_and_motion": "O 100%"}, {"frequency_cm-1": 561, "symmetry": "A2u", "allowed_in": "infrared", "gruneisen_parameter": 2.43, "slope_cm-1_per_GPa": 7.8, "kinetic_energy_and_motion": "O 87%; stretches Ni–O"}, {"frequency_cm-1": 577, "symmetry": "Eu", "allowed_in": "infrared", "gruneisen_parameter": 2.21, "slope_cm-1_per_GPa": 7.3, "kinetic_energy_and_motion": "O 90%; stretches Ni–O"}], "bulk_modulus_GPa": 174, "percent_change_of_axes_for_1_percent_of_volume": {"a": 0.35, "c": 0.3}}, "measured": ["Measured: bulk modulus 188 GPa (powder, room-temperature measurement)."], "structure": {"cell": {"a": 5.484, "c": 13.116}, "sites": [["La", "6a", 0, 0, 0.25], ["Ni", "6b", 0, 0, 0], ["O", "18e", 0.446, 0, 0.25]], "relaxed_in": "r²SCAN+U (U = 2.4 eV on Ni)", "starting_structure": "a measured one from the Crystallography Open Database"}, "ground_state": {"method": "r²SCAN+U", "program": "dft", "energy_above_hull_meV_per_atom": 0, "magnetic_order": "ferromagnetic"}, "notes_on_the_results": {"notes": ["In frozen waves, with the same functional and other k-points, the mode nearest to the one at 80 cm⁻¹ lies at 66, so that frequency is doubtful.", "The line at 80 cm⁻¹ moves too unevenly on the two sides to have a single slope. Squeezing and stretching give Grüneisen parameters of 12.78 and −0.78. Any other figure for such a line is the mean of the two sides', and counts as no value.", "If it's really a metal, free electrons largely hide the infrared lines.", "A separate calculation of its harmonic spectrum, by frozen waves, found no imaginary mode at its own wavevectors.", "The remaining notes are on the crystal's structure and ground state.", "The Ni ions lie on a symmetry axis and, by a rough count from the net moment, may have their d level partly filled, and no run started from a Jahn–Teller distortion that alternates from ion to ion. So r²SCAN+U could have missed a gap that needs such a distortion, or an order of the orbitals or charges.", "The crystal comes out as a metal with its U, which suits insulators: a U favours moments, and an order of charges or orbitals that would open a gap can be missed."]}, "run_times": {"this_property": ["r²SCAN+U relaxation in a fixed cell, 5 runs (10 atoms, 9×9×9 k-mesh, spin-polarised): from 13 s (1 step) to 24 s (3 steps) on 16 vCPUs (AMD EPYC), summing to 95 s.", "r²SCAN+U finite-difference Γ-point phonons with their ground state, 3 runs (10 atoms, 9×9×9 k-mesh, spin-polarised): 7.1 to 8.2 min each on 16 vCPUs (AMD EPYC), summing to 23 min.", "Together these used 6.5 vCPU-hours."]}}